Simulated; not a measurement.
{"series": "On YF₃(010), a compound of Si hands one Cl to one Y atom, and leaves with one of the surface's halogen atoms", "what_changes": "the ligands that stay", "about": "These values are gathered from the members' own records, and the series may have further members that aren't given here. A pair of members is compared in the methods that have both. The methods disagree on it if two put it in opposite orders, each by more than any stated margin, and it's otherwise too close to tell if one is within that margin. Signs are counted likewise. A percentage is null where the mean size is within the margin. Agreement between methods doesn't show that they're right.", "quantities": [{"quantity": "the barrier from the lowest earlier minimum on the surface to the saddle, in eV", "methods_and_checks": ["A model of a step in thermal atomic layer etching. Materials and reagents are varied systematically, so this pair needn't be a known or workable etch. A star marks what is bound to the surface. Each gas is the one written molecule, though some would condense or form dimers, as those of Al and Ga do strongly. Plane-wave PAW DFT on slabs in the DFT code, with no zero-point terms. A learned potential proposed the structures, r²SCAN+rVV10 converged them, and any other method is a single point on those. This sort missed our check against the temperatures at which chlorosilanes begin to exchange Cl for F on fluoride powders, which tests only an order. Over 14 cases, the path's highest point over the free reagent in r²SCAN+rVV10 put 16 of 22 like pairs (73%) in the measured order, where the mark was 75% and chance gives 50%. No other reagent or sort of surface was tested. Si(CH₃)₄, which doesn't react, lay above SiCl₄ on 5 of the 5 fluorides that have both values, where the mark was 5 of 6. No single step's measured barrier was found. RPBE has no dispersion term, so can put a state that dispersion binds, as it does a large adsorbed molecule, far too high. The methods' agreement is therefore also counted without it. A search with twice the effort and another seed led DFT to a highest saddle or a product over 0.1 eV lower in 8 of 28 repeated cases (by up to 1.19 eV), and to another sort of outcome in 3. On bare oxides alone, it found a lower one in 4 of 7. "], "members": [{"member": "SiCl₂(CH₃)₂", "note": "F* + SiCl₂(CH₃)₂ → Cl* + SiFCl(CH₃)₂. Si goes to a bridging F of the same Y atom. The Si–F bond is already made at the path's start, so its saddle is only a later part's, and an earlier one may lie higher. No path was converged up to one of its minima, so a higher saddle may lie there. Its own record lists a doubt.", "r²SCAN+rVV10": 0.58, "HSE06-D3(BJ)": 0.53, "rev-vdW-DF2": 0.62, "RPBE": 0.78, "ωB97M-V": 0.57}, {"member": "SiCl₄", "note": "F* + SiCl₄ → Cl* + SiFCl₃. Si goes to a bridging F of the same Y atom.", "r²SCAN+rVV10": 0.76, "HSE06-D3(BJ)": 0.72, "rev-vdW-DF2": 0.8, "RPBE": 1.02, "ωB97M-V": 0.79}, {"member": "SiHCl(CH₃)₂", "note": "F* + SiHCl(CH₃)₂ → Cl* + SiHF(CH₃)₂. Si goes to a bridging F of the same Y atom.", "r²SCAN+rVV10": 0.75, "HSE06-D3(BJ)": 0.77, "rev-vdW-DF2": 0.77, "RPBE": 1.04, "ωB97M-V": 0.77}], "agreement": {"margin": 0.03, "all methods but RPBE": {"on_each_member's_sign": {"agree": 3, "disagree": 0}, "on_each_pair's_order": {"agree": 2, "disagree": 0, "too_close_to_tell": 1}}, "all methods": {"on_each_member's_sign": {"agree": 3, "disagree": 0}, "on_each_pair's_order": {"agree": 2, "disagree": 0, "too_close_to_tell": 1}}, "HSE06-D3(BJ) against r²SCAN+rVV10": {"on_each_member's_sign": {"agree": 3, "disagree": 0}, "on_each_pair's_order": {"agree": 2, "disagree": 0, "too_close_to_tell": 1}, "mean_difference": -0.0233, "mean_absolute_difference_as_percent_of_the_mean_size": 5.3, "mean_absolute_difference_in_changes_between_members_as_percent_of_their_mean_size": 38.9}, "rev-vdW-DF2 against r²SCAN+rVV10": {"on_each_member's_sign": {"agree": 3, "disagree": 0}, "on_each_pair's_order": {"agree": 2, "disagree": 0, "too_close_to_tell": 1}, "mean_difference": 0.0333, "mean_absolute_difference_as_percent_of_the_mean_size": 4.8, "mean_absolute_difference_in_changes_between_members_as_percent_of_their_mean_size": 11.1}, "ωB97M-V against r²SCAN+rVV10": {"on_each_member's_sign": {"agree": 3, "disagree": 0}, "on_each_pair's_order": {"agree": 2, "disagree": 0, "too_close_to_tell": 1}, "mean_difference": 0.0133, "mean_absolute_difference_as_percent_of_the_mean_size": 2.9, "mean_absolute_difference_in_changes_between_members_as_percent_of_their_mean_size": 22.2}, "RPBE against r²SCAN+rVV10": {"on_each_member's_sign": {"agree": 3, "disagree": 0}, "on_each_pair's_order": {"agree": 2, "disagree": 0, "too_close_to_tell": 1}, "mean_difference": 0.25, "mean_absolute_difference_as_percent_of_the_mean_size": 35.9, "mean_absolute_difference_in_changes_between_members_as_percent_of_their_mean_size": 50.0}}}, {"quantity": "the largest rise on the whole way from the reactants to the products, any desorption included, in eV", "methods_and_checks": ["A model of a step in thermal atomic layer etching. Materials and reagents are varied systematically, so this pair needn't be a known or workable etch. A star marks what is bound to the surface. Each gas is the one written molecule, though some would condense or form dimers, as those of Al and Ga do strongly. Plane-wave PAW DFT on slabs in the DFT code, with no zero-point terms. A learned potential proposed the structures, r²SCAN+rVV10 converged them, and any other method is a single point on those. This sort missed our check against the temperatures at which chlorosilanes begin to exchange Cl for F on fluoride powders, which tests only an order. Over 14 cases, the path's highest point over the free reagent in r²SCAN+rVV10 put 16 of 22 like pairs (73%) in the measured order, where the mark was 75% and chance gives 50%. No other reagent or sort of surface was tested. Si(CH₃)₄, which doesn't react, lay above SiCl₄ on 5 of the 5 fluorides that have both values, where the mark was 5 of 6. No single step's measured barrier was found. RPBE has no dispersion term, so can put a state that dispersion binds, as it does a large adsorbed molecule, far too high. The methods' agreement is therefore also counted without it. A search with twice the effort and another seed led DFT to a highest saddle or a product over 0.1 eV lower in 8 of 28 repeated cases (by up to 1.19 eV), and to another sort of outcome in 3. On bare oxides alone, it found a lower one in 4 of 7. "], "members": [{"member": "SiCl₂(CH₃)₂", "note": "F* + SiCl₂(CH₃)₂ → Cl* + SiFCl(CH₃)₂. Si goes to a bridging F of the same Y atom. The Si–F bond is already made at the path's start, so its saddle is only a later part's, and an earlier one may lie higher. No path was converged up to one of its minima, so a higher saddle may lie there. Its own record lists a doubt.", "r²SCAN+rVV10": 0.76, "HSE06-D3(BJ)": 0.73, "rev-vdW-DF2": 0.62, "RPBE": 1.17, "ωB97M-V": 0.77}, {"member": "SiCl₄", "note": "F* + SiCl₄ → Cl* + SiFCl₃. Si goes to a bridging F of the same Y atom.", "r²SCAN+rVV10": 0.76, "HSE06-D3(BJ)": 0.72, "rev-vdW-DF2": 0.8, "RPBE": 1.4, "ωB97M-V": 0.79}, {"member": "SiHCl(CH₃)₂", "note": "F* + SiHCl(CH₃)₂ → Cl* + SiHF(CH₃)₂. Si goes to a bridging F of the same Y atom.", "r²SCAN+rVV10": 0.78, "HSE06-D3(BJ)": 0.77, "rev-vdW-DF2": 0.77, "RPBE": 1.36, "ωB97M-V": 0.8}], "agreement": {"margin": 0.03, "all methods but RPBE": {"on_each_member's_sign": {"agree": 3, "disagree": 0}, "on_each_pair's_order": {"agree": 0, "disagree": 0, "too_close_to_tell": 3}}, "all methods": {"on_each_member's_sign": {"agree": 3, "disagree": 0}, "on_each_pair's_order": {"agree": 0, "disagree": 1, "too_close_to_tell": 2}}, "HSE06-D3(BJ) against r²SCAN+rVV10": {"on_each_member's_sign": {"agree": 3, "disagree": 0}, "on_each_pair's_order": {"agree": 0, "disagree": 0, "too_close_to_tell": 3}, "mean_difference": -0.0267, "mean_absolute_difference_as_percent_of_the_mean_size": 3.5, "mean_absolute_difference_in_changes_between_members_as_percent_of_their_mean_size": null}, "rev-vdW-DF2 against r²SCAN+rVV10": {"on_each_member's_sign": {"agree": 3, "disagree": 0}, "on_each_pair's_order": {"agree": 0, "disagree": 0, "too_close_to_tell": 3}, "mean_difference": -0.0367, "mean_absolute_difference_as_percent_of_the_mean_size": 8.3, "mean_absolute_difference_in_changes_between_members_as_percent_of_their_mean_size": null}, "ωB97M-V against r²SCAN+rVV10": {"on_each_member's_sign": {"agree": 3, "disagree": 0}, "on_each_pair's_order": {"agree": 0, "disagree": 0, "too_close_to_tell": 3}, "mean_difference": 0.02, "mean_absolute_difference_as_percent_of_the_mean_size": 2.6, "mean_absolute_difference_in_changes_between_members_as_percent_of_their_mean_size": null}, "RPBE against r²SCAN+rVV10": {"on_each_member's_sign": {"agree": 3, "disagree": 0}, "on_each_pair's_order": {"agree": 0, "disagree": 0, "too_close_to_tell": 3}, "mean_difference": 0.543, "mean_absolute_difference_as_percent_of_the_mean_size": 70.9, "mean_absolute_difference_in_changes_between_members_as_percent_of_their_mean_size": null}}}, {"quantity": "the saddle's energy from the gas, in eV", "methods_and_checks": ["A model of a step in thermal atomic layer etching. Materials and reagents are varied systematically, so this pair needn't be a known or workable etch. A star marks what is bound to the surface. Each gas is the one written molecule, though some would condense or form dimers, as those of Al and Ga do strongly. Plane-wave PAW DFT on slabs in the DFT code, with no zero-point terms. A learned potential proposed the structures, r²SCAN+rVV10 converged them, and any other method is a single point on those. This sort missed our check against the temperatures at which chlorosilanes begin to exchange Cl for F on fluoride powders, which tests only an order. Over 14 cases, the path's highest point over the free reagent in r²SCAN+rVV10 put 16 of 22 like pairs (73%) in the measured order, where the mark was 75% and chance gives 50%. No other reagent or sort of surface was tested. Si(CH₃)₄, which doesn't react, lay above SiCl₄ on 5 of the 5 fluorides that have both values, where the mark was 5 of 6. No single step's measured barrier was found. RPBE has no dispersion term, so can put a state that dispersion binds, as it does a large adsorbed molecule, far too high. The methods' agreement is therefore also counted without it. A search with twice the effort and another seed led DFT to a highest saddle or a product over 0.1 eV lower in 8 of 28 repeated cases (by up to 1.19 eV), and to another sort of outcome in 3. On bare oxides alone, it found a lower one in 4 of 7. "], "members": [{"member": "SiCl₂(CH₃)₂", "note": "F* + SiCl₂(CH₃)₂ → Cl* + SiFCl(CH₃)₂. Si goes to a bridging F of the same Y atom. The Si–F bond is already made at the path's start, so its saddle is only a later part's, and an earlier one may lie higher. No path was converged up to one of its minima, so a higher saddle may lie there. Its own record lists a doubt.", "r²SCAN+rVV10": -0.02, "HSE06-D3(BJ)": -0.11, "rev-vdW-DF2": 0.16, "RPBE": 1.17, "ωB97M-V": -0.05}, {"member": "SiCl₄", "note": "F* + SiCl₄ → Cl* + SiFCl₃. Si goes to a bridging F of the same Y atom.", "r²SCAN+rVV10": 0.22, "HSE06-D3(BJ)": 0.12, "rev-vdW-DF2": 0.4, "RPBE": 1.4, "ωB97M-V": 0.24}, {"member": "SiHCl(CH₃)₂", "note": "F* + SiHCl(CH₃)₂ → Cl* + SiHF(CH₃)₂. Si goes to a bridging F of the same Y atom.", "r²SCAN+rVV10": 0.13, "HSE06-D3(BJ)": 0.12, "rev-vdW-DF2": 0.29, "RPBE": 1.36, "ωB97M-V": 0.14}], "agreement": {"margin": 0.03, "all methods but RPBE": {"on_each_member's_sign": {"agree": 2, "disagree": 1}, "on_each_pair's_order": {"agree": 2, "disagree": 0, "too_close_to_tell": 1}}, "all methods": {"on_each_member's_sign": {"agree": 2, "disagree": 1}, "on_each_pair's_order": {"agree": 2, "disagree": 0, "too_close_to_tell": 1}}, "HSE06-D3(BJ) against r²SCAN+rVV10": {"on_each_member's_sign": {"agree": 2, "disagree": 0, "too_close_to_tell": 1}, "on_each_pair's_order": {"agree": 2, "disagree": 0, "too_close_to_tell": 1}, "mean_difference": -0.0667, "mean_absolute_difference_as_percent_of_the_mean_size": 54.1, "mean_absolute_difference_in_changes_between_members_as_percent_of_their_mean_size": 37.5}, "rev-vdW-DF2 against r²SCAN+rVV10": {"on_each_member's_sign": {"agree": 2, "disagree": 0, "too_close_to_tell": 1}, "on_each_pair's_order": {"agree": 3, "disagree": 0}, "mean_difference": 0.173, "mean_absolute_difference_as_percent_of_the_mean_size": 140.5, "mean_absolute_difference_in_changes_between_members_as_percent_of_their_mean_size": 8.3}, "ωB97M-V against r²SCAN+rVV10": {"on_each_member's_sign": {"agree": 2, "disagree": 0, "too_close_to_tell": 1}, "on_each_pair's_order": {"agree": 3, "disagree": 0}, "mean_difference": 0.0, "mean_absolute_difference_as_percent_of_the_mean_size": 16.2, "mean_absolute_difference_in_changes_between_members_as_percent_of_their_mean_size": 20.8}, "RPBE against r²SCAN+rVV10": {"on_each_member's_sign": {"agree": 2, "disagree": 0, "too_close_to_tell": 1}, "on_each_pair's_order": {"agree": 3, "disagree": 0}, "mean_difference": 1.2, "mean_absolute_difference_as_percent_of_the_mean_size": 973.0, "mean_absolute_difference_in_changes_between_members_as_percent_of_their_mean_size": 20.8}}}, {"quantity": "the adsorption energy, in eV", "methods_and_checks": ["A model of a step in thermal atomic layer etching. Materials and reagents are varied systematically, so this pair needn't be a known or workable etch. A star marks what is bound to the surface. Each gas is the one written molecule, though some would condense or form dimers, as those of Al and Ga do strongly. Plane-wave PAW DFT on slabs in the DFT code, with no zero-point terms. A learned potential proposed the structures, r²SCAN+rVV10 converged them, and any other method is a single point on those. This sort missed our check against the temperatures at which chlorosilanes begin to exchange Cl for F on fluoride powders, which tests only an order. Over 14 cases, the path's highest point over the free reagent in r²SCAN+rVV10 put 16 of 22 like pairs (73%) in the measured order, where the mark was 75% and chance gives 50%. No other reagent or sort of surface was tested. Si(CH₃)₄, which doesn't react, lay above SiCl₄ on 5 of the 5 fluorides that have both values, where the mark was 5 of 6. No single step's measured barrier was found. RPBE has no dispersion term, so can put a state that dispersion binds, as it does a large adsorbed molecule, far too high. The methods' agreement is therefore also counted without it. A search with twice the effort and another seed led DFT to a highest saddle or a product over 0.1 eV lower in 8 of 28 repeated cases (by up to 1.19 eV), and to another sort of outcome in 3. On bare oxides alone, it found a lower one in 4 of 7. "], "members": [{"member": "SiCl₂(CH₃)₂", "note": "F* + SiCl₂(CH₃)₂ → Cl* + SiFCl(CH₃)₂. Its own record lists a doubt.", "r²SCAN+rVV10": -0.61, "HSE06-D3(BJ)": -0.64, "rev-vdW-DF2": -0.45, "RPBE": 0.38, "ωB97M-V": -0.62}, {"member": "SiCl₄", "note": "F* + SiCl₄ → Cl* + SiFCl₃.", "r²SCAN+rVV10": -0.54, "HSE06-D3(BJ)": -0.6, "rev-vdW-DF2": -0.39, "RPBE": 0.39, "ωB97M-V": -0.55}, {"member": "SiHCl(CH₃)₂", "note": "F* + SiHCl(CH₃)₂ → Cl* + SiHF(CH₃)₂.", "r²SCAN+rVV10": -0.62, "HSE06-D3(BJ)": -0.65, "rev-vdW-DF2": -0.48, "RPBE": 0.32, "ωB97M-V": -0.63}], "agreement": {"margin": 0.03, "all methods but RPBE": {"on_each_member's_sign": {"agree": 3, "disagree": 0}, "on_each_pair's_order": {"agree": 2, "disagree": 0, "too_close_to_tell": 1}}, "all methods": {"on_each_member's_sign": {"agree": 0, "disagree": 3}, "on_each_pair's_order": {"agree": 1, "disagree": 0, "too_close_to_tell": 2}}, "HSE06-D3(BJ) against r²SCAN+rVV10": {"on_each_member's_sign": {"agree": 3, "disagree": 0}, "on_each_pair's_order": {"agree": 2, "disagree": 0, "too_close_to_tell": 1}, "mean_difference": -0.04, "mean_absolute_difference_as_percent_of_the_mean_size": 6.8, "mean_absolute_difference_in_changes_between_members_as_percent_of_their_mean_size": 37.5}, "rev-vdW-DF2 against r²SCAN+rVV10": {"on_each_member's_sign": {"agree": 3, "disagree": 0}, "on_each_pair's_order": {"agree": 2, "disagree": 0, "too_close_to_tell": 1}, "mean_difference": 0.15, "mean_absolute_difference_as_percent_of_the_mean_size": 25.4, "mean_absolute_difference_in_changes_between_members_as_percent_of_their_mean_size": 25.0}, "ωB97M-V against r²SCAN+rVV10": {"on_each_member's_sign": {"agree": 3, "disagree": 0}, "on_each_pair's_order": {"agree": 2, "disagree": 0, "too_close_to_tell": 1}, "mean_difference": -0.01, "mean_absolute_difference_as_percent_of_the_mean_size": 1.7, "mean_absolute_difference_in_changes_between_members_as_percent_of_their_mean_size": 0.0}, "RPBE against r²SCAN+rVV10": {"on_each_member's_sign": {"agree": 0, "disagree": 3}, "on_each_pair's_order": {"agree": 1, "disagree": 0, "too_close_to_tell": 2}, "mean_difference": 0.953, "mean_absolute_difference_as_percent_of_the_mean_size": 161.6, "mean_absolute_difference_in_changes_between_members_as_percent_of_their_mean_size": 75.0}}}, {"quantity": "the reaction energy, in eV", "methods_and_checks": ["A model of a step in thermal atomic layer etching. Materials and reagents are varied systematically, so this pair needn't be a known or workable etch. A star marks what is bound to the surface. Each gas is the one written molecule, though some would condense or form dimers, as those of Al and Ga do strongly. Plane-wave PAW DFT on slabs in the DFT code, with no zero-point terms. A learned potential proposed the structures, r²SCAN+rVV10 converged them, and any other method is a single point on those. This sort missed our check against the temperatures at which chlorosilanes begin to exchange Cl for F on fluoride powders, which tests only an order. Over 14 cases, the path's highest point over the free reagent in r²SCAN+rVV10 put 16 of 22 like pairs (73%) in the measured order, where the mark was 75% and chance gives 50%. No other reagent or sort of surface was tested. Si(CH₃)₄, which doesn't react, lay above SiCl₄ on 5 of the 5 fluorides that have both values, where the mark was 5 of 6. No single step's measured barrier was found. RPBE has no dispersion term, so can put a state that dispersion binds, as it does a large adsorbed molecule, far too high. The methods' agreement is therefore also counted without it. A search with twice the effort and another seed led DFT to a highest saddle or a product over 0.1 eV lower in 8 of 28 repeated cases (by up to 1.19 eV), and to another sort of outcome in 3. On bare oxides alone, it found a lower one in 4 of 7. "], "members": [{"member": "SiCl₂(CH₃)₂", "note": "F* + SiCl₂(CH₃)₂ → Cl* + SiFCl(CH₃)₂. Its own record lists a doubt.", "r²SCAN+rVV10": -0.35, "HSE06-D3(BJ)": -0.37, "rev-vdW-DF2": -0.26, "RPBE": -0.1, "ωB97M-V": -0.37}, {"member": "SiCl₄", "note": "F* + SiCl₄ → Cl* + SiFCl₃.", "r²SCAN+rVV10": -0.42, "HSE06-D3(BJ)": -0.43, "rev-vdW-DF2": -0.32, "RPBE": -0.16, "ωB97M-V": -0.44}, {"member": "SiHCl(CH₃)₂", "note": "F* + SiHCl(CH₃)₂ → Cl* + SiHF(CH₃)₂.", "r²SCAN+rVV10": -0.27, "HSE06-D3(BJ)": -0.3, "rev-vdW-DF2": -0.2, "RPBE": -0.02, "ωB97M-V": -0.3}], "agreement": {"margin": 0.03, "all methods but RPBE": {"on_each_member's_sign": {"agree": 3, "disagree": 0}, "on_each_pair's_order": {"agree": 3, "disagree": 0}}, "all methods": {"on_each_member's_sign": {"agree": 2, "disagree": 0, "too_close_to_tell": 1}, "on_each_pair's_order": {"agree": 3, "disagree": 0}}, "HSE06-D3(BJ) against r²SCAN+rVV10": {"on_each_member's_sign": {"agree": 3, "disagree": 0}, "on_each_pair's_order": {"agree": 3, "disagree": 0}, "mean_difference": -0.02, "mean_absolute_difference_as_percent_of_the_mean_size": 5.8, "mean_absolute_difference_in_changes_between_members_as_percent_of_their_mean_size": 13.3}, "rev-vdW-DF2 against r²SCAN+rVV10": {"on_each_member's_sign": {"agree": 3, "disagree": 0}, "on_each_pair's_order": {"agree": 3, "disagree": 0}, "mean_difference": 0.0867, "mean_absolute_difference_as_percent_of_the_mean_size": 25.0, "mean_absolute_difference_in_changes_between_members_as_percent_of_their_mean_size": 20.0}, "ωB97M-V against r²SCAN+rVV10": {"on_each_member's_sign": {"agree": 3, "disagree": 0}, "on_each_pair's_order": {"agree": 3, "disagree": 0}, "mean_difference": -0.0233, "mean_absolute_difference_as_percent_of_the_mean_size": 6.7, "mean_absolute_difference_in_changes_between_members_as_percent_of_their_mean_size": 6.7}, "RPBE against r²SCAN+rVV10": {"on_each_member's_sign": {"agree": 2, "disagree": 0, "too_close_to_tell": 1}, "on_each_pair's_order": {"agree": 3, "disagree": 0}, "mean_difference": 0.253, "mean_absolute_difference_as_percent_of_the_mean_size": 73.1, "mean_absolute_difference_in_changes_between_members_as_percent_of_their_mean_size": 6.7}}}]}